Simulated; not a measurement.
{"formula": "KBaPO4", "space_group": "Pnma", "property": "orbital make-up of the electronic states", "method": {"name": "r²SCAN, with Löwdin's projections of the states", "program": "our DFT code", "known_error": "In our tests on 61 crystals, our DFT code and VASP agreed within 0.05 eV on a centre and 1 point on a share nine times in ten, but another choice of orbitals often changes a share by 10 to 60% of itself, and typically moves a centre by 0.1 eV, or by 0.3 for an early metal's d and 0.7 for a metal's p."}, "notes": ["Our DFT code projects the states on free atoms' orbitals, made orthogonal by Löwdin's method, and our own script averages over energy, so counts and shares are approximate.", "A shell's centre is the mean energy of the middle 80% of its filled states, over all its element's atoms, and its marks are the means around their 10% and 90% points. Its count includes its share of the bonds, so a formally empty shell has one too.", "What a shell has below the lowest energy that is counted, as in the 2s bands of N, O and F, is left out, so its count can be short.", "Energies are from the valence-band top, and states are counted down to −12 eV, or −17 for K 3p and Ba 5p. A shell may have gaps between its marks, so its centre is a mean and needn't be a level. Weight in a distant band can pull a mark far out, and the centre too.", "The shares of the highest filled and the lowest empty state are means over any states that are degenerate with them. Those within 0.3 eV can differ, since a flatter band nearby can outweigh that state.", "The empty d shell of Ba is projected on for the shares, and not for the counts.", "The d shell of Ba is wide enough to take in part of the neighbours' states, so its weight in the filled states can be too high.", "These states are calculated without spin–orbit coupling, which would split Ba 5p.", "The remaining notes are on the crystal's structure and ground state.", "The gap in r²SCAN is typically 20 to 30% too narrow, by our tests."], "caution": "Some of these results are doubtful; see the notes after them.", "structure": {"cell": {"a": 7.713, "b": 5.661, "c": 10.004}, "sites": [["K", "4c", 0.1606, 0.25, 0.0853], ["Ba", "4c", 0.4902, 0.25, 0.8062], ["P", "4c", 0.2362, 0.25, 0.4178], ["O", "4c", 0.0354, 0.25, 0.4152], ["O", "4c", 0.3016, 0.25, 0.5645], ["O", "8d", 0.1966, 0.5261, 0.8467]], "relaxed_in": "r²SCAN", "starting_structure": "a measured one from the Crystallography Open Database"}, "values": {"filled_shells": {"K 3p": {"electrons_per_atom": 6.0, "centre_eV": -11.72, "lower_mark_eV": -11.8, "upper_mark_eV": -11.6}, "Ba 5p": {"electrons_per_atom": 5.9, "centre_eV": -10.16, "lower_mark_eV": -10.4, "upper_mark_eV": -8.6}, "P 3p": {"electrons_per_atom": 1.1, "centre_eV": -4.39, "lower_mark_eV": -4.7, "upper_mark_eV": -3.1}, "O 2p": {"electrons_per_atom": 5.2, "centre_eV": -2.1, "lower_mark_eV": -5.1, "upper_mark_eV": -0.2}}, "shares_within_0.3_eV_of_the_valence_band_top_percent": {"O 2p": 97, "Ba 5d": 1, "the rest": 2}, "shares_within_0.3_eV_of_the_conduction_band_bottom_percent": {"Ba 5d": 18, "O 2p": 2, "P 3p": 1, "the rest": 79}, "shares_of_the_highest_filled_state_percent": {"O 2p": 99, "the rest": 1}, "shares_of_the_lowest_empty_state_percent": {"Ba 5d": 15, "P 3p": 1, "the rest": 84}}, "ground_state": {"method": "r²SCAN", "program": "our DFT code", "energy_above_hull_meV_per_atom": 0, "magnetic_order": "none"}, "notes_on_the_results": {"notes": ["The highest energy at which K 3p holds most of the states is −11.62 eV, and the next band begins 0.90 eV above that. The highest energy at which Ba 5p holds most of the states is −9.87 eV, and the next band begins 2.95 eV above that.", "The rest of the states lies in shells that aren't named, such as most elements' outer s, or in no orbital, as between the atoms. At the conduction-band bottom it is so large that the named shells are a poor description. Most metals' empty p shells aren't projected on, so their neighbours' counts and shares take in part of that weight."]}, "run_times": {"this_property": ["Our DFT code, r²SCAN single point with density of states, 2 runs (28 atoms, 60 k-points, 480-point k-mesh for the density of states): 58 to 78 s each on 16 vCPUs (AMD EPYC).", "Of these, the runs added for the analysis of the shells (methods run: r²SCAN) used 21 vCPU-minutes.", "Of these, the runs added for the analysis of the band edges (methods run: r²SCAN) used 15 vCPU-minutes.", "A calculation may also rest on runs that weren't added for it."]}}